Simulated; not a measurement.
{"formula": "AuCl", "space_group": "I4_1/amd", "property": "band gap under pressure", "method": {"name": "r²SCAN+rVV10, from cells of slightly less and more volume with the shape and atoms relaxed, at 0 K", "program": "dft", "known_error": "In our tests of r²SCAN on nine mostly stiff crystals without moments, the gap's dE/d ln V was on average 1.0 eV from the measured one and its dE/dP 7 meV per GPa, though a soft crystal's error per GPa can be many times that."}, "notes": ["Its molecules, chains or layers are only weakly bound to one another, so the modulus, and any slope per GPa, is rough.", "The slopes leave out spin–orbit coupling, which can change them.", "The remaining notes are on the crystal's structure and ground state.", "In our tests on compounds of Rh, Ir, Pd, Pt or Au with oxygen or a halogen, the gap in r²SCAN+rVV10 was typically 30 to 50% narrower than HSE06's, which may itself be too wide.", "With spin–orbit coupling a gap in r²SCAN+rVV10 is usually too narrow, so it needn't be nearer the real one than the gap without."], "values": {"gap_slope_with_pressure_meV_per_GPa": -266, "gap_slope_with_log_volume_eV": 6.03, "least_direct_gap_slope_with_log_volume_eV": 6.03, "hydrostatic_bulk_modulus_GPa": 22.7}, "structure": {"origin_choice": 2, "cell": {"a": 6.723, "c": 8.588}, "sites": [["Au", "8c", 0, 0, 0], ["Cl", "8e", 0, 0.25, 0.1844]], "relaxed_in": "r²SCAN+rVV10", "starting_structure": "a calculated one from the Materials Project"}, "ground_state": {"method": "r²SCAN+rVV10", "program": "dft", "energy_above_hull_meV_per_atom": 9, "band_gap_eV": 1.74, "band_gap_with_spin_orbit_eV": 1.38, "magnetic_order": "none"}, "notes_on_the_results": {"notes": ["With 2% less and more volume (steps of 0.02 in ln V), and the shape and atoms relaxed, the pressure changes by +0.48 and −0.43 GPa, which is a bulk modulus of 22.7 GPa. Each 1% of volume changes a by 0.47% and c by 0.06%.", "The r²SCAN+rVV10 gap changes by −120 meV when squeezed and by +121 meV when stretched, so dE/d ln V is 6.03 eV and dE/dP is −265.7 meV per GPa.", "The gap stays direct, so the least direct gap has nearly the same slope."]}, "run_times": {"this_property": ["r²SCAN+rVV10 relaxation in a fixed cell, 5 runs (8 atoms, 192 k-points): from 5 s (1 step) to 9 s (3 steps) on 16 vCPUs (AMD EPYC), summing to 36 s.", "r²SCAN+rVV10 single point with band energies, 3 runs (8 atoms, 75 k-points, bands at 37 k-points): 7 to 10 s each on 4 vCPUs (AMD EPYC), summing to 27 s.", "Together these used 11 vCPU-minutes."]}}